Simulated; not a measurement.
{"formula": "ZnV2O6", "space_group": "C2/m", "property": "electric field gradients and quadrupole couplings", "method": {"name": "r²SCAN", "program": "dft", "known_error": "In our tests on 74 crystals, 83 quadrupole couplings of various elements lay typically 10% from the measured ones, and within 25% four times in five, though small ones can be far off."}, "notes": ["The gradients are for atoms at rest. Vzz is the tensor's principal value of largest size. A coupling is the size of eQVzz/h, for the isotope's tabulated quadrupole moment Q (Stone, IAEA, INDC(NDS)-0833, 2021). A site's number counts its element's sites in the structure's order.", "The remaining notes are on the crystal's structure and ground state.", "A measured crystal that otherwise matches it is reported with a distortion to a lower symmetry, which the calculated one lacks.", "In our tests on thirteen oxides of pentavalent V, the gap in r²SCAN was from 13% narrower than the measured one to 30% wider, and more often wider."], "structure": {"cell": {"a": 9.265, "b": 3.478, "c": 6.632, "beta": 110.34}, "sites": [["Zn", "2a", 0, 0, 0], ["V", "4i", 0.1959, 0, 0.6607], ["O", "4i", 0.0379, 0, 0.7276], ["O", "4i", 0.3059, 0, 0.4325], ["O", "4i", 0.3458, 0, 0.8888]], "relaxed_in": "r²SCAN", "starting_structure": "a calculated one from the Materials Project"}, "values": {"sites": {"Zn": {"Vzz_1e21_V_per_m2": -8.2, "asymmetry": 0.49, "isotope": "67Zn", "quadrupole_coupling_size_MHz": 24.2, "highest_NQR_line_MHz": 6.95}, "V": {"Vzz_1e21_V_per_m2": 5.19, "asymmetry": 0.43, "Vzz_axis": "at 23° to its shortest bond (to O)", "isotope": "51V", "quadrupole_coupling_size_MHz": 6.53, "highest_NQR_line_MHz": 1.37}, "O1": {"Vzz_1e21_V_per_m2": -2.95, "asymmetry": 0.68, "isotope": "17O", "quadrupole_coupling_size_MHz": 1.83, "highest_NQR_line_MHz": 0.51}, "O2": {"Vzz_1e21_V_per_m2": 5.06, "asymmetry": 0.49, "isotope": "17O", "quadrupole_coupling_size_MHz": 3.13, "highest_NQR_line_MHz": 0.9}, "O3": {"Vzz_1e21_V_per_m2": -3.91, "asymmetry": 0.32, "isotope": "17O", "quadrupole_coupling_size_MHz": 2.42, "highest_NQR_line_MHz": 0.712}}}, "ground_state": {"method": "r²SCAN", "program": "dft", "energy_above_hull_meV_per_atom": 4, "magnetic_order": "none"}, "notes_on_the_results": {"notes": ["By Löwdin's projections, V's d orbitals hold 3.21 electrons, and dxy + dx²−y² − (dxz + dyz)/2 − dz² is +0.02, with z along the axis of Vzz. These counts move charge from anions to cations, so they compare only between sites with like neighbours, and to about 0.03 electron. A positive imbalance makes Vzz more positive, but uneven p orbitals, which aren't counted, often outweigh it."]}, "run_times": {"this_property": ["r²SCAN single point with electric field gradients (9 atoms, 480 k-points): 12 s on 4 vCPUs (AMD EPYC).", "r²SCAN single point (9 atoms, 480 k-points): 16 s on 4 vCPUs (AMD EPYC).", "Together these used 1.9 vCPU-minutes."]}}